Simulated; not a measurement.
{"formula": "K8SnSb4", "space_group": "Fd-3m", "property": "band gap under pressure", "method": {"name": "r²SCAN+rVV10, from cells of slightly less and more volume with the shape and atoms relaxed, at 0 K", "program": "dft", "known_error": "In our tests of r²SCAN on nine mostly stiff crystals without moments, the gap's dE/d ln V was on average 1.0 eV from the measured one and its dE/dP 7 meV per GPa, though a soft crystal's error per GPa can be many times that."}, "notes": ["The slopes leave out spin–orbit coupling, which can change them.", "The remaining notes are on the crystal's structure and ground state.", "With spin–orbit coupling a gap in r²SCAN+rVV10 is usually too narrow, so it needn't be nearer the real one than the gap without."], "caution": "Some of these results are doubtful; see the notes after them.", "structure": {"origin_choice": 2, "cell": {"a": 16.224}, "sites": [["K", "16c", 0, 0, 0], ["K", "48f", 0.3986, 0.125, 0.125], ["Sn", "8a", 0.125, 0.125, 0.125], ["Sb", "32e", 0.2283, 0.2283, 0.2283]], "relaxed_in": "r²SCAN+rVV10", "starting_structure": "a measured one from the Crystallography Open Database"}, "values": {"gap_slope_with_pressure_meV_per_GPa": 31.2, "gap_slope_with_log_volume_eV": -0.48, "least_direct_gap_slope_with_log_volume_eV": -0.38, "hydrostatic_bulk_modulus_GPa": 15.5}, "ground_state": {"method": "r²SCAN+rVV10", "program": "dft", "energy_above_hull_meV_per_atom": 0, "band_gap_eV": 0.48, "band_gap_with_spin_orbit_eV": 0.34, "magnetic_order": "none"}, "notes_on_the_results": {"notes": ["With 2% less and more volume (steps of 0.02 in ln V), and the shape and atoms relaxed, the pressure changes by +0.33 and −0.30 GPa, which is a bulk modulus of 15.5 GPa.", "The r²SCAN+rVV10 gap changes by +10 meV when squeezed and by −10 meV when stretched, so dE/d ln V is −0.48 eV and dE/dP is 31.2 meV per GPa.", "The least direct gap changes by +8 meV when squeezed and by −8 meV when stretched, so its dE/d ln V is −0.38 eV and its dE/dP is 24.3 meV per GPa.", "A slope of under 1 eV in the volume is within the method's error, so even its sign is unsure.", "The remaining notes are on the crystal's structure and ground state.", "The ground state's band edges weren't searched for again with spin–orbit coupling, so its gap with that may be too wide.", "In r²SCAN+rVV10, a gap as narrow as this crystal's is often half the real one, or less."]}, "run_times": {"this_property": ["r²SCAN+rVV10 relaxation in a fixed cell, 3 runs (26 atoms, 4×4×4 k-mesh): from 15 s (1 step) to 28 s (3 steps) on 16 vCPUs (AMD EPYC), summing to 62 s.", "r²SCAN+rVV10 single point with band energies, 3 runs (26 atoms, 3×3×3 k-mesh): from 10 s (bands at 6 k-points) to 17 s (bands at 17 k-points) on 16 vCPUs (AMD EPYC), summing to 38 s.", "Together these used 27 vCPU-minutes."]}}